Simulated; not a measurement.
{"formula": "KCa4(BO3)3", "space_group": "Ama2", "property": "point defect", "of": {"defect": "O vacancy", "site": ["O", "4b", 0.25, 0.0342, 0.586]}, "method": {"name": "r²SCAN supercell at one k-point, searched from several starting structures in PBEsol, corrected for its size, and set against HSE06's band edges", "program": "VASP 6.6.1, with our DFT code for the band edges and the permittivity, and pydefect 0.10.1 for the correction", "known_error": "Seven anion vacancies' levels were 0.6 eV from measured ones on average; formation energies were 0.5 eV off for Schottky and Frenkel pairs, nearly all in halides, and a like calculation of neutral oxygen vacancies was 0.8 eV off."}, "notes": ["The remaining notes are on the crystal's structure and ground state.", "The gap in r²SCAN is typically 20 to 30% too narrow, by our tests."], "structure": {"cell": {"a": 10.602, "b": 11.477, "c": 6.508}, "sites": [["K", "4b", 0.25, 0.0812, 0.0005], ["Ca", "4a", 0, 0, 0.469], ["Ca", "4b", 0.25, 0.3468, 0.2413], ["Ca", "8c", 0.0288, 0.2866, 0.6102], ["B", "4a", 0, 0, 0.8963], ["B", "4b", 0.25, 0.1211, 0.4438], ["B", "4b", 0.25, 0.3267, 0.8184], ["O", "4a", 0, 0, 0.1063], ["O", "4b", 0.25, 0.0342, 0.586], ["O", "4b", 0.25, 0.3523, 0.6134], ["O", "8c", 0.0264, 0.3983, 0.2909], ["O", "8c", 0.1376, 0.1657, 0.3636], ["O", "8c", 0.1379, 0.3087, 0.924]], "relaxed_in": "r²SCAN", "starting_structure": "a measured one from the Crystallography Open Database"}, "values": {"host_band_gap_eV": 6.49, "stable_charges": [2, 0, -1, -2], "further_charges_may_be_stable": true, "transition_levels": [{"charges": "+2/0", "above_valence_band_eV": 3.71, "below_conduction_band_eV": 2.78}, {"charges": "0/-1", "above_valence_band_eV": 5.83, "below_conduction_band_eV": 0.66}, {"charges": "-1/-2", "above_valence_band_eV": 6.08, "below_conduction_band_eV": 0.4}], "formation_energy_with_fermi_level_at_valence_band_top_eV": {"+2": -5.82, "+1": -2.05, "0": 1.59, "-1": 7.42, "-2": 13.5}, "formation_energy_with_fermi_level_in_mid_gap_eV": 0.67, "growth_for_these_energies": {"favours_the_defect": "most", "chemical_potentials_from_elements_at_0_K_eV": {"O": -4.96}, "in_equilibrium_with": ["elemental K", "solid CaB₆ from the Materials Project", "solid CaO from the Materials Project"]}, "opposite_growth": {"chemical_potentials_from_elements_at_0_K_eV": {"O": -1.1}, "in_equilibrium_with": ["O₂ gas at 1000 K and 1 bar"], "adds_to_formation_energy_eV": 3.86}, "unpaired_electrons": {"+2": 0, "0": 0, "-1": 1, "-2": 0}, "capture_of_a_carrier": {"charge_before": 0, "captures": "hole", "zero_phonon_line_eV": 3.64, "relaxation_energy_eV": 1.45, "mean_phonon_energy_meV": 87, "huang_rhys_factor": 16.7, "classical_barrier_to_nonradiative_capture_eV": 0.82, "emission_peak_if_radiative_eV": 2.19, "emission_width_at_300_K_eV": 0.87}}, "ground_state": {"method": "r²SCAN", "program": "our DFT code", "energy_above_hull_meV_per_atom": 0, "magnetic_order": "none"}, "notes_on_the_results": {"notes": ["Charges from +2 to −2 were calculated, in a supercell of 102 atoms whose images lie 10.6 Å apart. There, at one mean-value k-point, away from Γ, VASP relaxed eleven defect structures with PBEsol, and then, with r²SCAN, the best at each charge that the defect held. A relaxation stops, often at its first step in the second functional, once it is predicted to gain under 4 meV more in the first or 8 meV in the second, and that gain is counted. One that runs out of steps may have up to 50 meV left. The size correction (after Kumagai and Oba) uses a static permittivity of 9 to 25 by axis. Of three sites it is on the one that is lowest at a charge of +2, by 0.40 and 1.67 eV in PBEsol. Its other charges were started only there, and on another site its levels may differ. Of the six sites that O has, only three were calculated.", "Aligned by the mean electrostatic potential, HSE06's valence-band top lies 0.81 eV below r²SCAN's, and its conduction-band bottom 0.26 eV above r²SCAN's, whose gap is 5.42 eV with the supercell's settings. Unless it is said below, a deep level stays put while those edges move, so its depth changes by that edge's shift.", "The level (+2/0) takes more than one electron at once, but there the charge +1 lies 0.06 eV higher, so near that a negative U isn't shown.", "At a charge of +2, its nearest B (at first 1.36 Å away) moves about 0.55 Å outwards. At a charge of 0, its nearest B (at first 1.36 Å away) moves about 0.1 Å inwards. At a charge of −1, with one unpaired electron, its nearest B (at first 1.36 Å away) moves about 0.1 Å inwards. At a charge of −2, its nearest B (at first 1.36 Å away) moves about 0.1 Å inwards.", "At a charge of 0 the defect can capture a hole from the valence-band top, which frees 3.64 eV. The atoms then move, by 2.4 amu^½ Å in mass-weighted distance, and give 1.45 eV to phonons, so the emission peaks at 2.19 eV. Of that relaxation, 0.50 eV is the correction for the cell's size, mostly for the ions' polarisation beyond it. The motion and its forces are only those within the cell. By the forces that set off that motion, the phonons' mean energy is 87 meV, and so the Huang–Rhys factor is 17. That makes the band 0.84 eV wide at half its height in the cold, and 0.87 eV at 300 K. The two states' parabolas cross 0.82 eV up, which is the classical barrier to capture without light. Any error in HSE06's gap passes into these energies. This capture is at the level (+1/0), 3.64 eV above the valence-band top and 2.84 eV below the conduction-band bottom. That isn't among the levels above, since the state at a charge of +1 misses being stable by 0.06 eV where it comes nearest. In that state, with one unpaired electron and 48% of the atoms' spin on one B, its nearest B (at first 1.36 Å away) moves about 0.05 Å outwards. Stiff modes rule the phonons' mean energy, so the Huang–Rhys factor is a lower bound. The hole is taken from its band's edge, though by this method it first traps itself in this crystal, by 1.16 eV, which would lower the zero-phonon line by as much. In our tests in GaN, this method's emission peaks were 0.15 to 0.9 eV too low.", "O₂ is taken as no richer than at 1000 K and 1 bar, and all else is at 0 K. With the Fermi level less than 2.91 eV above the valence-band top its energy is below zero, so it would form until it had pushed the Fermi level back.", "By this method, the last electron at a charge of −1 and −2 is bound hardly more deeply, if at all, than one that traps itself in the perfect crystal, which gains 0.70 eV with its self-interaction avoided. So it may belong or pass to the host, and those charges may not be stable. HSE06 often makes so wide a gap too narrow, by a few tenths of an eV or, in the widest, by over 2 eV, so levels may lie further from one edge or both than is given, and one just inside the true gap may be missed. The edges' error also passes into the formation energies of charged states, and of those with a shallow or localised carrier."]}, "run_times": {"this_property": ["Our DFT code, r²SCAN single point (34 atoms, 24 k-points): 20 s on 4 vCPUs (AMD EPYC).", "Our DFT code, HSE06 single point with band energies (34 atoms, 18 k-points, bands at 3 k-points): 2.5 min on 16 vCPUs (AMD EPYC).", "Our DFT code, r²SCAN single point with band energies (34 atoms, 75 k-points, bands at 4 k-points): 12 s on 16 vCPUs (AMD EPYC).", "Our DFT code, r²SCAN DFPT Γ-point phonons, permittivity and Born charges with their ground state (34 atoms, 24 k-points, further k-points of its own for the field's response): 1.7 min on 16 vCPUs (AMD EPYC).", "pydefect, finite-size charge corrections, 16 runs: 2 to 6 s each on 4 vCPUs, summing to 47 s.", "Its runs, timed or not, include those on the perfect crystal, and any on an element, but not those behind its hull of competing phases."]}}